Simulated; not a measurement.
{"formula": "Y4Ti3GeO14", "space_group": "R-3m", "property": "point defect", "of": {"defect": "Ti vacancy"}, "method": {"name": "HSE06 supercell at one k-point, with the atoms held where r²SCAN left them after a search in PBEsol, and corrected for its size", "program": "VASP 6.6.1, with our DFT code for the band gap and the permittivities, and pydefect 0.10.1 for the correction"}, "notes": ["Charges from +4 to −4 were calculated, in a supercell of 88 atoms whose images lie 10.1 Å apart. There, at one mean-value k-point, away from Γ, VASP relaxed 72 defect structures with PBEsol, and then, with r²SCAN, the best at each charge that the defect held. A relaxation stops, often at its first step in the second functional, once it is predicted to gain under 4 meV more in the first or 8 meV in the second, and that gain is counted. One that runs out of steps may have up to 50 meV left. The size correction (after Kumagai and Oba) uses a static permittivity of 42 to 103 by axis.", "Only the nearest neighbours are listed, so longer bonds may be left out.", "In such a compound of Ti, HSE06's gap may be too wide as well as too narrow, and the levels' depths err with it.", "The remaining notes are on the crystal's structure and ground state.", "In a wide-gap oxide of Ti, V, Nb, Ta, Mo or W, the gap in r²SCAN is typically 0 to 15% below the measured edge of absorption, by our tests."], "caution": "Some of these results are doubtful; see the notes after them.", "values": {"host_band_gap_eV": 4.49, "stable_charges": null, "transition_levels": [{"charges": "+4/+3", "above_valence_band_eV": 0.79, "below_conduction_band_eV": 3.7}, {"charges": "+3/0", "above_valence_band_eV": null, "below_conduction_band_eV": null}, {"charges": "0/-4", "above_valence_band_eV": 1.86, "below_conduction_band_eV": 2.63}]}, "structure": {"cell": {"a": 7.116, "c": 17.373}, "sites": [["Y", "3a", 0, 0, 0], ["Y", "9d", 0.5, 0, 0.5], ["Ti", "9e", 0.5, 0, 0], ["Ge", "3b", 0, 0, 0.5], ["O", "6c", 0, 0, 0.1255], ["O", "18h", 0.132, 0.868, 0.4435], ["O", "18h", 0.1362, 0.8638, 0.6949]], "relaxed_in": "r²SCAN", "starting_structure": "a guess, made by putting other elements into another crystal's structure, and relaxing or resizing it with learned potentials"}, "ground_state": {"method": "r²SCAN", "program": "our DFT code", "energy_above_hull_meV_per_atom": 6, "magnetic_order": "none"}, "notes_on_the_results": {"notes": ["VASP then ran HSE06 on ten of the defect's structures and on the perfect cell, with the atoms held. Those are the states that were stable in r²SCAN or might become so, and the hybrid hasn't tested any other charge. The valence-band top is the perfect cell's highest level, moved by r²SCAN's step from its k-point to the true top, and the gap of 4.5 eV is HSE06's by our DFT code.", "The study in r²SCAN has these doubts. The closed shell at a charge of +2 came out unstable beside a stable open one, from whose structure it wasn't started. So a lower form or spin of it may have been missed, and its energy and levels aren't settled. With the Fermi level at the valence-band top, Ge on Ti's site and a distant vacancy of Ge together may cost less, so there this vacancy may turn into such a pair. The hybrid ran only on its structures, so a level beside a charge of +2 isn't settled here either.", "A hybrid can put a charge's structures and spins in another order than r²SCAN does, and tends to favour bonds between anions. So any other one that r²SCAN had relaxed was to be repeated too, if by r²SCAN's differences of energy it would come within 0.2 eV of being stable in HSE06, or within 0.8 eV where it has more such bonds than r²SCAN's choice. That added one run, at a charge of +3, but that changes none of the stable states.", "As the Fermi level rises through the gap, the defect's charge seems to go from +4 to +3, then 0, then −4. (+4/+3) lies 0.79 eV above the valence-band top and 3.70 eV below the conduction-band bottom. (+3/0) isn't settled, and came out 1.39 eV above the valence-band top and 3.10 eV below the conduction-band bottom. It takes more than one electron at once (negative U), and there the charge +2 lies 0.80 eV higher and +1 lies 0.03 eV higher. (0/−4) lies 1.86 eV above the valence-band top and 2.63 eV below the conduction-band bottom.", "At a charge of −4, its 6 nearest O (at first 1.96 Å away) move about 0.2 Å outwards. At a charge of 0, one O atom nearby moves 1.8 Å, into the empty site, and then has 2 O at 1.45 Å. At a charge of +3, with one unpaired electron and 76% of the atoms' spin on two O, one O atom nearby moves 1.6 Å towards the site, and then has 2 O at 1.43 Å, while one other O atom moves 1.3 Å, and 5 atoms have between them formed 3 O–O bonds of 1.37 to 1.44 Å. At a charge of +4, one O atom nearby moves 1.5 Å towards the site, and then has 2 O at 1.34 to 1.41 Å, while one other O atom moves 1.5 Å, and 5 atoms have between them formed 3 O–O bonds of 1.32 to 1.41 Å.", "At a charge of +3, HSE06 leaves a force of 1.6 eV/Å, net of any in the perfect cell, on an atom, so that state might gain up to some tenths of an eV by relaxing.", "Where this defect's charge is +4, +3 or +2, an atom has left its site, or a carrier lies some way off, so the defect has no clear centre. The size correction's point charge is then put at whichever of several places, among the defect's parts, makes the correction largest. One point charge describes so extended a defect only roughly, so those energies and their levels are less sure.", "At a charge of +1 at least one starting structure didn't settle, or rearranged the whole cell, and is left out. At a charge of −2 or above, the vacancy's holes can bond the anions around it in many ways. So further starting structures brought those anions together, or moved one towards the empty site. The most promising new structures, if any, were also relaxed in r²SCAN, and count where it finds them clearly lower. A still lower one isn't ruled out.", "Separate calculations, on this crystal or similar ones, suggest that, at a charge of −3 or −4, the vacancy may have a lower structure than this search found, in which an atom of another element has left its own site for the empty one. So the values that this is estimated to change most aren't given, and others may be off by some tenths of an eV. The other values and notes are for the structures that were found, which may persist behind a barrier that wasn't calculated."], "on_the_method": {"known_error": "This sort of defect wasn't checked systematically, but donors' levels deeper than 0.1 eV were 0.3 eV from measured ones on average, and anion vacancies' 0.5 eV."}}, "run_times": {"this_property": ["Our DFT code, r²SCAN single point (22 atoms, 50 k-points): 5 s on 4 vCPUs (AMD EPYC).", "Our DFT code, HSE06 single point with band energies (22 atoms, 3×3×3 k-mesh, bands at 2 k-points): 47 s on 16 vCPUs (AMD EPYC).", "Our DFT code, r²SCAN single point with band energies (22 atoms, 4×4×4 k-mesh, bands at 4 k-points): 7 s on 4 vCPUs (AMD EPYC).", "Our DFT code, r²SCAN DFPT Γ-point phonons, permittivity and Born charges with their ground state (22 atoms, 50 k-points, further k-points of its own for the field's response): 40 s on 16 vCPUs (AMD EPYC).", "pydefect, finite-size charge corrections, 83 runs: 2 to 4 s each on 4 vCPUs, summing to 3.7 min.", "Its runs, timed or not, include those on the perfect crystal, and the semilocal search for the defect's structures."]}}